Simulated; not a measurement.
{"formula": "CaU(PO4)2", "space_group": "Pnma", "property": "effective masses", "method": {"name": "r²SCAN+U without spin–orbit coupling or phonons, as the bare bands' conductivity masses, averaged over each edge's carriers at 300 K", "program": "The DFT code and BoltzTraP2 26.3.1"}, "notes": ["A carrier's mass is the harmonic mean over directions.", "The distance to the next band is the least at one k-point, among the states within 0.1 eV of the edge.", "A density-of-states mass is that of one band with both spins which would hold as many carriers.", "The moments are held in their order, which a real crystal may have lost at 300 K. Another order, even of nearly the same energy, can halve or double a heavy mass.", "Values are capped at 50 mₑ. A heavier mass is only rough, and the interpolation's noise can make it far too light.", "These masses can depend strongly on the U, and with the same U two codes differed by a quarter in one of our tests. Real carriers in such a crystal may hop as small polarons, which are left out.", "In reality an actinide's 5f bands are much changed by spin–orbit coupling and by correlation, which are left out, so the figures for any edge that is made of them are only a rough guide.", "Coordinates of k are in the reciprocal axes of the conventional cell.", "The remaining notes are on the crystal's structure and ground state.", "The ground state's moments on uranium are the spins alone, without the orbital moments that spin–orbit coupling brings. The real moments on uranium, and their order, may be quite different, or they may vanish.", "In our tests on UO₂, CeO₂ and CeF₃, the gap in r²SCAN+U was about 1 to 3 eV too narrow (against the measured gaps in Chen and Kaltsoyannis, J. Phys. Chem. C 126, 11426, 2022; Lukens et al., Chemical Science, 2023; and Itoh et al., Journal of Luminescence, 2009).", "With spin–orbit coupling a gap in r²SCAN+U is usually too narrow, so it needn't be nearer the real one than the gap without.", "r²SCAN+U can choose the wrong magnetic order, or give one to a crystal that really has none."], "caution": "Some of these results are doubtful; see the notes after them.", "values": {"electron_mass_mₑ": 10, "electron_masses_by_direction_mₑ": {"along b": 7.0, "along a": 8.6, "along c": 33}, "electron_density_of_states_mass_mₑ": 5.1, "effective_density_of_conduction_states_at_300_K_per_cm3": 2.9e+20, "conduction_bottom_at": "Γ", "distance_to_the_next_conduction_band_of_its_spin_eV": 0.0, "distance_to_the_conduction_bottom_of_the_other_spin_eV": 1.01, "hole_mass_mₑ": 39, "hole_masses_by_direction_mₑ": {"along b": 18, "along c": "over 50", "along a": "over 50"}, "hole_density_of_states_mass_mₑ": 22, "effective_density_of_valence_states_at_300_K_per_cm3": 2.6e+21, "valence_top_at": "zone-boundary point k = (0, 0.5, 0.5)", "distance_to_the_next_valence_band_of_its_spin_eV": 0.0, "distance_to_the_valence_top_of_the_other_spin_eV": 1.52}, "structure": {"cell": {"a": 13.954, "b": 6.97, "c": 6.156}, "sites": [["Ca", "4c", 0.1193, 0.25, 0.1063], ["U", "4c", 0.3727, 0.25, 0.8713], ["P", "4c", 0.1287, 0.25, 0.6015], ["P", "4c", 0.3714, 0.25, 0.3711], ["O", "4c", 0.034, 0.25, 0.7302], ["O", "4c", 0.2099, 0.25, 0.7699], ["O", "4c", 0.2876, 0.25, 0.208], ["O", "4c", 0.4611, 0.25, 0.2254], ["O", "8d", 0.1329, 0.0733, 0.4512], ["O", "8d", 0.1295, 0.5775, 0.0285]], "relaxed_in": "r²SCAN+U (U = 1 eV on uranium)", "starting_structure": "a measured one from the Crystallography Open Database"}, "ground_state": {"method": "r²SCAN+U", "program": "dft", "energy_above_hull_meV_per_atom": 0, "magnetic_order": "ferromagnetic", "kind_of_order_is_decided_in_this_method": false}, "notes_on_the_results": {"notes": ["Holes, whose edge lies at the zone-boundary point k = (0, 0.5, 0.5): 18.0 mₑ along b, 72 along c and 150 along a, with a harmonic mean of 39.4. Their density-of-states mass, that of one band with both spins which would hold as many carriers as all their valleys do, is 22.1 mₑ. Two bands of one spin meet at the edge, to within 5 meV. The other spin's edge lies about 1.52 eV lower.", "The gap of these bands, 1.71 eV, is well under HSE06's, 3.24, so their edges may be other states than the real ones, or have other shapes.", "The remaining notes are on the crystal's structure and ground state.", "Learned potentials relaxed some other structures of this formula and put them higher, and DFT didn't calculate them, so one may still be lower.", "The magnetic order is undecided, since the lowest states are too close to rank with confidence.", "The ground state's band edges weren't searched for again with spin–orbit coupling, so its gap with that may be too wide."], "on_the_method": {"known_error": "We have no test on magnets or on bands as narrow as its electrons' and holes', whose masses depend strongly on the functional and the U, and whose real carriers often hop as small polarons."}}, "run_times": {"this_property": ["r²SCAN+U single point with band energies, 8 runs (48 atoms, 64 k-points, spin-polarised): from 2.0 min (bands at 2 k-points) to 5.9 min (bands at 148 k-points) on 16 vCPUs, summing to 33 min.", "BoltzTraP2, band interpolation and Boltzmann transport (48 atoms, 20 bands, 144 irreducible k-points): 5 s on 4 vCPUs (AMD EPYC).", "Together these used 8.8 vCPU-hours."]}}